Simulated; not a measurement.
{"formula": "Cs3ScF6", "space_group": "P4/mnc", "property": "electric field gradients and quadrupole couplings", "method": {"name": "r²SCAN", "program": "dft", "known_error": "In our tests on 74 crystals, 83 quadrupole couplings of various elements lay typically 10% from the measured ones, and within 25% four times in five, though small ones can be far off."}, "notes": ["The gradients are for atoms at rest. Vzz is the tensor's principal value of largest size. A coupling is the size of eQVzz/h, for the isotope's tabulated quadrupole moment Q (Stone, IAEA, INDC(NDS)-0833, 2021). A site's number counts its element's sites in the structure's order.", "The remaining notes are on the crystal's structure and ground state.", "The gap of a halide in r²SCAN is typically 25 to 35% too narrow, by our tests."], "caution": "Some of these results are doubtful; see the notes after them.", "structure": {"cell": {"a": 6.682, "c": 9.826}, "sites": [["Cs", "2a", 0, 0, 0], ["Cs", "4d", 0, 0.5, 0.25], ["Sc", "2b", 0, 0, 0.5], ["F", "4e", 0, 0, 0.2931], ["F", "8h", 0.2295, 0.3648, 0]], "relaxed_in": "r²SCAN", "starting_structure": "a calculated one from the Materials Project"}, "values": {"sites": {"Cs1": {"Vzz_1e21_V_per_m2": 0.94, "asymmetry": 0.0, "isotope": "133Cs", "quadrupole_coupling_size_MHz": 0.078, "highest_NQR_line_MHz": 0.017}, "Cs2": {"Vzz_1e21_V_per_m2": 9.24, "asymmetry": 0.82, "isotope": "133Cs", "quadrupole_coupling_size_MHz": 0.766, "highest_NQR_line_MHz": 0.152}, "Sc": {"Vzz_1e21_V_per_m2": 0.48, "asymmetry": 0.0, "Vzz_axis": "along c (towards a neighbouring F)", "isotope": "45Sc", "quadrupole_coupling_size_MHz": 2.57, "highest_NQR_line_MHz": 0.551}, "F1": {"Vzz_1e21_V_per_m2": 1.42, "asymmetry": 0.0}, "F2": {"Vzz_1e21_V_per_m2": 1.81, "asymmetry": 0.29}}}, "ground_state": {"method": "r²SCAN", "program": "dft", "energy_above_hull_meV_per_atom": 0, "magnetic_order": "none"}, "notes_on_the_results": {"notes": ["Where the asymmetry is near 1, Vzz's sign and axis say little."]}, "run_times": {"this_property": ["r²SCAN single point with electric field gradients (20 atoms, 96 k-points): 21 s on 4 vCPUs (Intel Xeon)."]}}